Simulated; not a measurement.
{"formula": "Y3Pd4Ge4", "space_group": "Immm", "property": "relaxed structure and formation energy", "method": {"name": "r²SCAN", "program": "dft", "known_error": "On alloys and other crystals with few anions or none in our tests, it missed measured formation enthalpies by 0.05 eV per atom and volumes by 1.5% on average. Its competing phases and elements may have used any of our builds. Put on one zero, their energies agreed within 0.13 meV per atom in nine of ten, but about one magnetic run in fifty ended in another state."}, "notes": ["A learned potential took the relaxation's first steps, and DFT finished it. No distortion of lower symmetry was looked for, except any that an order of spins or orbitals brings, so the crystal may be unstable against one.", "The hull is built from a list of measured and predicted phases of these elements, in the same method. Most of those were relaxed by a learned potential and then loosely by DFT, which in a few left the potential's cell as it was.", "In our tests the cohesive energies of 22 transition metals missed by 0.4 eV per atom on average, and a compound carries its elements' errors in proportion.", "The states at the Fermi level are averaged over about 0.1 eV.", "A label such as Y1 counts that element's sites, in the structure's order.", "The formation energy is relative to hcp Y (ferromagnetic in r²SCAN, unlike the real metal; the moments lower that metal by about 40 meV per Y atom), fcc Pd (ferromagnetic in r²SCAN, unlike the real metal; the moments lower that metal by about 10 meV per Pd atom) and diamond Ge."], "structure": {"cell": {"a": 3.947, "b": 4.287, "c": 25.172}, "sites": [["Y", "2a", 0, 0, 0], ["Y", "4j", 0.5, 0, 0.3543], ["Pd", "4i", 0, 0, 0.2523], ["Pd", "4j", 0.5, 0, 0.0952], ["Ge", "4i", 0, 0, 0.4512], ["Ge", "4j", 0.5, 0, 0.1921]], "relaxed_in": "r²SCAN", "before_relaxation": {"source": "a calculated one from the Alexandria database", "space_group": "Immm", "cell": {"a": 3.807, "b": 4.354, "c": 25.877}, "sites": [["Y", "2a", 0, 0, 0], ["Y", "4j", 0.5, 0, 0.3547], ["Pd", "4i", 0, 0, 0.2548], ["Pd", "4j", 0.5, 0, 0.0948], ["Ge", "4i", 0, 0, 0.4514], ["Ge", "4j", 0.5, 0, 0.1907]]}}, "values": {"formation_energy_eV_per_atom": -0.922, "energy_above_hull_meV_per_atom": 34, "cohesive_energy_eV_per_atom": 4.95, "band_gap_eV": 0.0, "states_at_fermi_level_per_eV_per_atom": 0.55, "unenhanced_sommerfeld_coefficient_mJ_per_K2_per_mol_of_atoms": 1.29, "density_g_per_cm3": 7.66, "volume_Å3_per_atom": 19.36, "magnetic_order": "none", "dimensions_of_bonding": 3, "is_polar": false, "nearest_neighbours_Å": {"Pd–Ge": 2.44, "Y–Pd": 3.1, "Y–Ge": 3.14}, "neighbours": {"Y1": "4 Pd at 3.10 Å and 8 Ge at 3.16 Å", "Y2": "6 Ge at 3.14 Å and 8 Pd (4 at 3.18, 2 at 3.24 and 2 at 3.43 Å)", "Pd1": "4 Ge (2 at 2.49 and 2 at 2.56 Å), 4 Pd at 2.92 Å and 4 Y (2 at 3.24 and 2 at 3.43 Å)", "Pd2": "3 Ge at 2.44 Å and 6 Y (2 at 3.10 and 4 at 3.18 Å)", "Ge1": "2 Pd at 2.44 Å, 1 Ge at 2.45 Å and 6 Y (2 at 3.14 and 4 at 3.16 Å)", "Ge2": "5 Pd (1 at 2.44, 2 at 2.49 and 2 at 2.56 Å) and 4 Y at 3.14 Å"}, "shortest_distances_of_other_pairs_Å": {"Y–Y": 3.95}, "lowest_mixture_of_other_formulas": [{"formula": "YPdGe", "space_group": "Pmmn", "share_of_atoms": 0.545, "formation_energy_eV_per_atom": -1.053, "structure_is_by_analogy": true}, {"formula": "YPd2Ge2", "space_group": "I4/mmm", "share_of_atoms": 0.455, "formation_energy_eV_per_atom": -0.837, "structure_is_by_analogy": true}], "energy_above_that_mixture_meV_per_atom": 33}, "notes_on_the_results": {"notes": ["The crystal lies 34 meV per atom above another structure of this formula, one built by analogy with a form of Ho₃Pd₄Ge₄, in space group Immm too but with its atoms arranged differently. That structure has a formation energy of −0.957 eV per atom and 18.7 Å³ per atom, and is listed with 11 atoms in its primitive cell. On its own mesh of k-points, that structure's gap is zero in r²SCAN.", "No lower state came from starting with parallel or opposed spins."]}, "run_times": {"relaxation_and_ground_state": ["The learned potential PET-MAD, first guess at the structure, which DFT may not use (11 atoms): 12 s on 4 vCPUs (Intel Xeon).", "r²SCAN single point, 7 runs (11 atoms): from 11 s (144 k-points, light settings) to 30 s (144 k-points, spin-polarised, light settings) on 4 vCPUs (Intel Xeon), summing to 2.2 min.", "r²SCAN single point, 5 runs: from 18 s (11 atoms, 560 k-points) to 35 s (22 atoms, 72 k-points, spin-polarised, light settings) on 16 vCPUs (Intel Xeon), summing to 2.0 min.", "r²SCAN relaxation, 2 runs (11 atoms): 12 s (560 k-points, 4 steps) and 17 s (200 k-points, 5 steps) on 16 vCPUs (Intel Xeon).", "r²SCAN single point with band energies (11 atoms, 200 k-points, bands at 206 k-points): 14 s on 16 vCPUs (Intel Xeon).", "Together these used 53 vCPU-minutes."]}}